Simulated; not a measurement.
{"material": "Rh(111) on In₂O₃(0001) (corundum structure)", "family": "metal films on oxides and halides", "design": {"metal": "Rh(111)", "substrate": "rh-In2O3(0001)"}, "interface": "Rh(111) on In₂O₃(0001) (corundum structure)", "metal_structure": "fcc", "model": "A clean film on a clean face, at 0 K. It is strained to a common cell with at least six of its atoms to a layer, and never to a smaller one or a multiple of that, even where the two lattices match, so it usually meets the face at many different sites. The work of adhesion is the work to part them, or twice the metal's surface energy if that is less. The contact angle follows from it by the Young–Dupré equation.", "method": "r²SCAN+rVV10 with PAW at 450 eV, in the DFT code. The learned potential PET-MAD searched for the face's reconstruction and the film's placing, and DFT relaxed the lowest that it found, with the ceramic's lower half held and the film's outer layers rigid. There is no dipole correction. Each material's crystal and surface energy, and an insulator's band edges, were calculated once beforehand, and aren't among this design's timed runs.", "check_against_measurements": {"summary": "The work of adhesion was compared with published wetting, mostly read at second hand (Harding 1970, Ogino 1973, Li 1992, Gladkikh 2015, and others). Nearly all is of liquid drops, whose works were divided by 0.78, the median ratio of the liquids' measured tensions to the calculated surface energies. On 46 pairs, changes were 0.73 J/m² off, against 0.84 for predicting none, but changes of substrate alone were no better than predicting none, and Fe, Co and Ni on silica came out about 1 J/m² too low. So the least change is supported only for a change of metal. A single contact angle, fitted to all pairs, does better, at 0.60. Pairs that reacted in the laboratory were left out, though some are allowed here, such as Ti on MgO. The angle was not scored, and the height and the barrier are unchecked. Three pairs that were found later, on Y₂O₃ and BaTiO₃, were missed by 0.4 to 0.6 J/m², and leave those figures nearly as they are. Only 16 of the listed crystals were compared, so the rest are unchecked, as are films of Sb, Bi and compounds.", "properties": {"work of adhesion": {"bar": "missed, with an error in a change of 0.73 J/m² where at most 0.45 was allowed, and 73% of signs right where 80% were needed", "least_change_taken_as_resolved": "0.8 J/m²"}}, "failed": {"a work of adhesion's change between two substrates": "an error in a change of 0.68 J/m², against a bar of 0.45 and 0.60 for predicting no change"}}, "warnings": ["A barrier below about 1 eV may be no barrier at all, since r²SCAN's Fermi level stops near its own conduction edge, which lies up to 0.8 eV below HSE06's."], "work_of_adhesion_J_per_m2": 1.45, "work_to_part_J_per_m2": 1.45, "work_to_part_before_sides_relax_J_per_m2": 1.85, "work_to_part_by_PET_MAD_J_per_m2": 0.99, "contact_angle_degrees": 117, "metal_surface_energy_J_per_m2": 2.67, "ceramic_surface_energy_mean_of_both_faces_J_per_m2": 1.58, "first_layer_above_highest_ceramic_atom_angstrom": 2.24, "first_layer_to_nearest_ceramic_atom": {"Rh–In": {"least_angstrom": 2.58, "mean_angstrom": 3.0}, "Rh–O": {"least_angstrom": 2.24, "mean_angstrom": 2.92}}, "area_angstrom2": 78.5, "film_principal_strains": [-0.0141, -0.0141], "angle_as_laid_between_film_shortest_in_plane_bond_and_face_shortest_repeat_degrees": 16.1, "k_mesh": [3, 3, 1], "electron_barrier_with_HSE06_edges_eV": 0.23, "ceramic_HSE06_gap_on_its_mesh_eV": 2.8, "barrier_range_over_the_middle_atoms_eV": 0.42, "barrier_definition": "The bulk's HSE06 conduction edge, lined up on the electrostatic potential at the slab's middle atoms, less the slab's r²SCAN+rVV10 Fermi level. The range is the span of those atoms' line-ups. That span is between single sites of a thin, relaxed slab, and isn't the mean's error. In 101 test designs the innermost atoms alone moved the mean by at most about 0.25 eV.", "bulk_HSE06_and_r2SCAN_edges_seconds_on_16_CPUs": 55, "structure_relaxed_by_PET_MAD": {"cell_angstrom": [[8.246, 4.761, 0.0], [-0.0, 9.522, 0.0], [0.0, 0.0, 27.846]], "elements": ["In", "In", "In", "O", "O", "O", "O", "O", "O", "O", "O", "O", "In", "In", "In", "In", "In", "In", "O", "O", "O", "O", "O", "O", "O", "O", "O", "In", "In", "In", "In", "In", "In", "O", "O", "O", "O", "O", "O", "O", "O", "O", "In", "In", "In", "In", "In", "In", "O", "O", "O", "O", "O", "O", "O", "O", "O", "In", "In", "In", "Rh", "Rh", "Rh", "Rh", "Rh", "Rh", "Rh", "Rh", "Rh", "Rh", "Rh", "Rh", "Rh", "Rh", "Rh", "Rh", "Rh", "Rh", "Rh", "Rh", "Rh", "Rh", "Rh", "Rh", "Rh", "Rh", "Rh", "Rh", "Rh", "Rh", "Rh", "Rh", "Rh", "Rh", "Rh", "Rh", "Rh", "Rh", "Rh", "Rh", "Rh", "Rh", "Rh", "Rh", "Rh", "Rh", "Rh", "Rh", "Rh", "Rh", "Rh", "Rh"], "positions_angstrom": [[2.747, 1.589, 5.5], [5.496, 6.35, 5.5], [8.244, 11.11, 5.5], [6.266, 11.215, 5.641], [0.769, 1.693, 5.641], [3.518, 6.454, 5.641], [6.395, 4.583, 5.643], [0.897, 4.583, 5.643], [3.646, 9.344, 5.643], [3.828, 3.248, 5.644], [6.577, 8.009, 5.644], [1.08, 8.009, 5.644], [8.245, 4.762, 6.588], [2.748, 4.762, 6.588], [5.497, 9.523, 6.588], [5.497, 3.174, 7.047], [-0.0, 3.174, 7.047], [2.749, 7.935, 7.047], [4.664, 10.962, 8.082], [7.412, 6.201, 8.082], [1.915, 6.201, 8.082], [1.918, 3.316, 8.079], [4.667, 8.077, 8.079], [7.415, 12.838, 8.079], [4.413, 4.764, 8.082], [7.161, 9.524, 8.082], [1.664, 9.524, 8.082], [2.749, 1.587, 8.978], [5.497, 6.348, 8.978], [-0.0, 6.348, 8.978], [-0.006, -0.01, 9.626], [2.743, 4.767, 9.626], [5.506, 9.518, 9.627], [3.591, 9.644, 10.543], [6.323, 4.934, 10.599], [0.818, 4.894, 10.502], [3.588, 3.046, 10.547], [6.301, 7.763, 10.601], [0.841, 7.78, 10.504], [1.061, 1.58, 10.55], [3.866, 6.332, 10.6], [6.583, 11.119, 10.501], [5.513, 12.691, 11.535], [-0.011, 3.178, 11.538], [2.744, 7.915, 11.531], [2.749, 11.103, 12.009], [5.5, 6.338, 12.084], [-0.003, 6.337, 11.986], [4.741, 4.677, 13.195], [7.445, 9.403, 12.903], [2.033, 9.381, 12.93], [4.603, 11.329, 12.921], [7.308, 6.502, 13.206], [1.867, 6.499, 12.895], [7.176, 12.637, 12.902], [1.619, 3.066, 12.933], [4.45, 7.808, 13.216], [0.094, 9.438, 13.485], [2.644, 4.715, 13.485], [5.512, 9.621, 13.496], [11.452, 17.266, 15.825], [13.347, 19.089, 15.287], [6.994, 16.21, 15.308], [12.666, 21.676, 15.301], [8.911, 18.013, 15.78], [6.368, 18.684, 15.907], [12.038, 14.701, 15.83], [10.843, 19.885, 15.916], [8.258, 20.571, 15.788], [5.712, 11.77, 15.783], [10.147, 22.418, 15.785], [7.562, 13.63, 15.904], [9.524, 15.471, 15.831], [12.492, 16.173, 17.986], [6.104, 13.268, 18.002], [8.017, 15.089, 17.978], [5.503, 15.811, 17.605], [9.942, 16.922, 17.987], [7.408, 17.602, 18.001], [13.118, 23.11, 17.979], [11.868, 18.752, 17.984], [9.298, 19.468, 17.981], [6.775, 20.218, 17.98], [11.246, 21.325, 18.007], [8.683, 12.506, 17.981], [10.567, 14.337, 17.989], [5.291, 10.317, 20.159], [7.194, 12.148, 20.159], [9.097, 13.979, 20.159], [6.56, 14.712, 20.159], [11.0, 15.81, 20.159], [8.462, 16.543, 20.159], [5.925, 17.275, 20.159], [12.903, 17.641, 20.159], [10.365, 18.374, 20.159], [7.828, 19.106, 20.159], [12.268, 20.205, 20.159], [9.731, 20.937, 20.159], [11.634, 22.768, 20.159], [11.423, 17.275, 22.346], [13.326, 19.106, 22.346], [6.982, 16.176, 22.346], [12.691, 21.67, 22.346], [8.885, 18.008, 22.346], [6.348, 18.74, 22.346], [12.057, 14.712, 22.346], [10.788, 19.839, 22.346], [8.251, 20.571, 22.346], [5.714, 11.782, 22.346], [10.154, 22.402, 22.346], [7.617, 13.613, 22.346], [9.52, 15.444, 22.346]]}, "structure_relaxed_by_DFT": {"cell_angstrom": [[8.246, 4.761, 0.0], [-0.0, 9.522, 0.0], [0.0, 0.0, 27.846]], "elements": ["In", "In", "In", "O", "O", "O", "O", "O", "O", "O", "O", "O", "In", "In", "In", "In", "In", "In", "O", "O", "O", "O", "O", "O", "O", "O", "O", "In", "In", "In", "In", "In", "In", "O", "O", "O", "O", "O", "O", "O", "O", "O", "In", "In", "In", "In", "In", "In", "O", "O", "O", "O", "O", "O", "O", "O", "O", "In", "In", "In", "Rh", "Rh", "Rh", "Rh", "Rh", "Rh", "Rh", "Rh", "Rh", "Rh", "Rh", "Rh", "Rh", "Rh", "Rh", "Rh", "Rh", "Rh", "Rh", "Rh", "Rh", "Rh", "Rh", "Rh", "Rh", "Rh", "Rh", "Rh", "Rh", "Rh", "Rh", "Rh", "Rh", "Rh", "Rh", "Rh", "Rh", "Rh", "Rh", "Rh", "Rh", "Rh", "Rh", "Rh", "Rh", "Rh", "Rh", "Rh", "Rh", "Rh", "Rh", "Rh"], "positions_angstrom": [[2.747, 1.589, 5.5], [5.496, 6.35, 5.5], [8.244, 11.11, 5.5], [6.266, 11.215, 5.641], [0.769, 1.693, 5.641], [3.518, 6.454, 5.641], [6.395, 4.583, 5.643], [0.897, 4.583, 5.643], [3.646, 9.344, 5.643], [3.828, 3.248, 5.644], [6.577, 8.009, 5.644], [1.08, 8.009, 5.644], [8.245, 4.762, 6.588], [2.748, 4.762, 6.588], [5.497, 9.523, 6.588], [5.497, 3.174, 7.047], [-0.0, 3.174, 7.047], [2.749, 7.935, 7.047], [4.664, 10.962, 8.082], [7.412, 6.201, 8.082], [1.915, 6.201, 8.082], [1.918, 3.316, 8.079], [4.667, 8.077, 8.079], [7.415, 12.838, 8.079], [4.413, 4.764, 8.082], [7.161, 9.524, 8.082], [1.664, 9.524, 8.082], [2.749, 1.587, 8.978], [5.497, 6.348, 8.978], [0.0, 6.348, 8.978], [-0.003, -0.016, 9.623], [2.737, 4.77, 9.622], [5.512, 9.524, 9.624], [3.604, 9.643, 10.539], [6.333, 4.942, 10.576], [0.813, 4.885, 10.487], [3.587, 3.058, 10.542], [6.291, 7.77, 10.58], [0.857, 7.78, 10.485], [1.054, 1.578, 10.542], [3.865, 6.319, 10.582], [6.577, 11.132, 10.484], [5.521, 12.71, 11.53], [-0.03, 3.18, 11.535], [2.755, 7.902, 11.53], [2.748, 11.108, 11.985], [5.5, 6.339, 12.076], [-0.002, 6.344, 11.974], [4.798, 4.677, 13.183], [7.408, 9.419, 12.85], [2.051, 9.38, 12.905], [4.597, 11.357, 12.906], [7.286, 6.56, 13.184], [1.873, 6.471, 12.851], [7.204, 12.671, 12.849], [1.604, 3.057, 12.915], [4.412, 7.769, 13.188], [0.083, 9.521, 13.382], [2.718, 4.692, 13.372], [5.447, 9.577, 13.386], [11.436, 17.261, 15.688], [13.317, 19.099, 15.399], [7.001, 16.195, 15.406], [12.677, 21.7, 15.399], [8.899, 18.018, 15.636], [6.39, 18.735, 15.773], [12.027, 14.722, 15.695], [10.782, 19.889, 15.78], [8.252, 20.579, 15.668], [5.709, 11.783, 15.64], [10.147, 22.418, 15.642], [7.583, 13.591, 15.768], [9.535, 15.476, 15.695], [12.483, 16.187, 17.862], [6.108, 13.265, 17.844], [8.027, 15.086, 17.833], [5.501, 15.82, 17.658], [9.939, 16.92, 17.862], [7.412, 17.622, 17.844], [13.119, 23.134, 17.835], [11.852, 18.757, 17.837], [9.3, 19.472, 17.858], [6.767, 20.225, 17.856], [11.232, 21.333, 17.847], [8.684, 12.52, 17.857], [10.575, 14.349, 17.864], [5.29, 10.325, 20.01], [7.193, 12.156, 20.01], [9.096, 13.987, 20.01], [6.559, 14.72, 20.01], [10.999, 15.818, 20.01], [8.462, 16.551, 20.01], [5.925, 17.283, 20.01], [12.902, 17.649, 20.01], [10.365, 18.382, 20.01], [7.828, 19.114, 20.01], [12.268, 20.213, 20.01], [9.73, 20.945, 20.01], [11.633, 22.776, 20.01], [11.422, 17.283, 22.198], [13.325, 19.114, 22.198], [6.982, 16.184, 22.198], [12.69, 21.678, 22.198], [8.885, 18.016, 22.198], [6.348, 18.748, 22.198], [12.056, 14.72, 22.198], [10.788, 19.847, 22.198], [8.25, 20.579, 22.198], [5.713, 11.79, 22.198], [10.153, 22.41, 22.198], [7.616, 13.621, 22.198], [9.519, 15.452, 22.198]]}, "notes_on_the_results": {"warnings": ["The ceramic's highest atom, from which the height is taken, is one In that stands 0.31 Å higher than the top of the bare face. It needn't have risen alone."]}, "run_times": ["search of a film's placings with PET-MAD, 2 runs (112 atoms): 57 to 64 s each on 16 vCPUs (AMD EPYC).", "r²SCAN+rVV10 relaxation of a slab, 5 runs (52 to 112 atoms): 43 to 459 s each on 16 vCPUs (AMD EPYC, Intel Xeon).", "r²SCAN+rVV10 levels of a slab (112 atoms): 128 s on 16 vCPUs (AMD EPYC)."]}